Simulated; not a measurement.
{"formula": "Sc3BS6", "space_group": "Cmc2_1", "property": "Bader charges", "method": {"name": "r²SCAN, with Bader's analysis of the density", "program": "our DFT code", "known_error": "In our tests on over 100 crystals, our DFT code's and VASP's mean charges of an element differed by 0.01 e in the median, and by about 0.3 e at most, in perchlorates, where our DFT code's match a calculation with all the electrons."}, "notes": ["A Bader charge is not an oxidation state: in a salt it's usually smaller, and in an alloy it also counts how the atoms share the space.", "Our own script averages the atoms' charges, and gives any maximum of the density on a bond between two like atoms of a non-metal or metalloid to those atoms.", "The remaining notes are on the crystal's structure and ground state.", "The gap in r²SCAN is typically 20 to 30% too narrow, by our tests."], "structure": {"cell": {"a": 10.067, "b": 12.442, "c": 5.943}, "sites": [["Sc", "4a", 0, 0.0966, 0], ["Sc", "8b", 0.1825, 0.4002, 0.1074], ["B", "4a", 0, 0.301, 0.6528], ["S", "4a", 0, 0.2912, 0.3291], ["S", "4a", 0, 0.4466, 0.7772], ["S", "8b", 0.1532, 0.237, 0.8007], ["S", "8b", 0.1637, 0.0353, 0.3029]], "relaxed_in": "r²SCAN", "starting_structure": "a calculated one from the Alexandria database"}, "values": {"mean_charges_e": {"Sc": 1.87, "B": 1.61, "S": -1.2}, "mean_basin_volumes_Å3": {"Sc": 10.4, "B": 4.0, "S": 25.2}}, "ground_state": {"method": "r²SCAN", "program": "our DFT code", "energy_above_hull_meV_per_atom": 94, "magnetic_order": "none"}, "run_times": {"this_property": ["Our DFT code, r²SCAN single point with Bader charges (20 atoms, 120 k-points): 50 s on 4 vCPUs (AMD EPYC)."]}}